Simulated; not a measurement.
{"formula": "Sc2V2Ge2N", "space_group": "I4/mmm", "property": "relaxed structure and formation energy", "method": {"name": "r²SCAN", "program": "dft", "known_error": "On magnetic metals in our tests, it missed measured formation enthalpies by 0.08 eV per atom and volumes by 2% on average. Its competing phases and elements may have used any of our builds. Put on one zero, their energies agreed within 0.13 meV per atom in nine of ten, but about one magnetic run in fifty ended in another state."}, "notes": ["A learned potential took the relaxation's first steps, and DFT finished it. No distortion of lower symmetry was looked for, except any that an order of spins or orbitals brings, so the crystal may be unstable against one.", "The hull is built from a list of measured and predicted phases of these elements, in the same method. Most of those were relaxed by a learned potential and then loosely by DFT, which in a few left the potential's cell as it was.", "In our tests the cohesive energies of 22 transition metals missed by 0.4 eV per atom on average, and a compound carries its elements' errors in proportion.", "The states at the Fermi level are averaged over about 0.1 eV.", "Our list of phases has no other structure of this formula, so none was compared.", "r²SCAN can give a metal moments that are too large, or that the real one lacks, and can choose the wrong order."], "caution": "Some of these results are doubtful; see the notes after them.", "structure": {"cell": {"a": 3.984, "c": 13.903}, "sites": [["Sc", "4e", 0, 0, 0.1603], ["V", "4c", 0, 0.5, 0], ["Ge", "4e", 0, 0, 0.3648], ["N", "2a", 0, 0, 0]], "relaxed_in": "r²SCAN", "before_relaxation": {"source": "a calculated one from the Alexandria database", "space_group": "I4/mmm", "cell": {"a": 3.929, "c": 14.024}, "sites": [["Sc", "4e", 0, 0, 0.1639], ["V", "4c", 0, 0.5, 0], ["Ge", "4e", 0, 0, 0.3667], ["N", "2a", 0, 0, 0]]}}, "values": {"formation_energy_eV_per_atom": -1.026, "energy_above_hull_meV_per_atom": 50, "cohesive_energy_eV_per_atom": 5.3, "band_gap_eV": 0.0, "states_at_fermi_level_per_eV_per_atom": 0.54, "unenhanced_sommerfeld_coefficient_mJ_per_K2_per_mol_of_atoms": 1.27, "density_g_per_cm3": 5.28, "volume_Å3_per_atom": 15.76, "magnetic_order": "antiferromagnetic", "kind_of_order_is_decided_in_this_method": true, "net_moment_μB_per_formula_unit": 0.0, "dimensions_of_bonding": 3, "is_polar": false, "nearest_neighbours_Å": {"V–N": 1.99, "Sc–N": 2.23, "V–Ge": 2.74}, "neighbours": {"Sc": "1 N at 2.23 Å, 5 Ge at 2.84 Å and 4 V at 2.99 Å", "V": "2 N at 1.99 Å (180° apart), 4 Ge at 2.74 Å, 4 V at 2.82 Å and 4 Sc at 2.99 Å", "Ge": "4 V at 2.74 Å and 5 Sc at 2.84 Å", "N": "4 V at 1.99 Å and 2 Sc at 2.23 Å [NV₄Sc₂ octahedron]"}, "shortest_distances_of_other_pairs_Å": {"Ge–Ge": 3.76, "Sc–Sc": 3.76}, "lowest_mixture_of_other_formulas": [{"formula": "Sc2V3Ge4", "space_group": "Pnma", "share_of_atoms": 0.514, "formation_energy_eV_per_atom": -0.68, "structure_is_from": "the Materials Project"}, {"formula": "ScN", "space_group": "Fm-3m", "share_of_atoms": 0.286, "formation_energy_eV_per_atom": -2.18, "structure_is_from": "the Materials Project"}, {"formula": "V3Ge", "space_group": "Pm-3n", "share_of_atoms": 0.114, "formation_energy_eV_per_atom": -0.384, "structure_is_from": "the Materials Project"}, {"formula": "ScVGe", "space_group": "P4/nmm", "share_of_atoms": 0.086, "formation_energy_eV_per_atom": -0.69, "structure_is_from": "Alexandria"}], "energy_above_that_mixture_meV_per_atom": 50}, "notes_on_the_results": {"notes": ["The formation energy is relative to hcp Sc (ferromagnetic in r²SCAN, unlike the real metal; the moments lower that metal by about 40 meV per Sc atom), bcc V, diamond Ge and N₂ molecules.", "In its magnetic order, a distortion strains the crystal by up to 0.7%, which is averaged out in the structure that is given."]}, "run_times": {"relaxation_and_ground_state": ["The learned potential PET-OMat, first guess at the structure, which DFT may not use (7 atoms): 11 s on 4 vCPUs (Intel Xeon).", "r²SCAN single point, 11 runs: from 7 s (7 atoms, 400 k-points, light settings) to 25 s (7 atoms, 800 k-points, spin-polarised) on 4 vCPUs (AMD EPYC), summing to 2.7 min.", "r²SCAN single point, 9 runs (spin-polarised): from 10 s (14 atoms, 200 k-points, light settings) to 68 s (28 atoms, 200 k-points) on 16 vCPUs (AMD EPYC), summing to 4.3 min.", "r²SCAN relaxation, 6 runs (spin-polarised): from 16 s (7 atoms, 400 k-points, 6 steps) to 61 s (28 atoms, 100 k-points, 6 steps) on 16 vCPUs (AMD EPYC), summing to 2.9 min.", "r²SCAN single point with band energies (14 atoms, 400 k-points, bands at 190 k-points, spin-polarised): 46 s on 16 vCPUs (AMD EPYC).", "Together these used 2.3 vCPU-hours."]}}